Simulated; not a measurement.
{"property": "binding energies and charge levels of a defect pair", "host": "zinc-blende CdTe", "formula": "CdTe", "space_group": "F-43m", "defect": "I on a site of Te next to a vacancy of Cd", "symbol": "I_Te–v_Cd", "method": "The defects' values and the gaps are calculated by DFT, and not measured. The main ones are the hybrid HSE06's, with r²SCAN's beside them where those were obtained. The program is the DFT code, a plane-wave PAW code, at 420 eV, with one mean-value k-point in each supercell. In every functional the cell is held at r²SCAN's lattice, and the host's sites and the distances between them are r²SCAN's. At each charge r²SCAN relaxed many starts in the small cell (sites, bonds made or broken, spins and random moves), and the best of those in the main cell. HSE06 then relaxed the best few at the charges that might be stable, with further starts where a carrier might settle on one atom. Charged cells have Kumagai and Oba's correction (Phys. Rev. B 89, 195205), by our own code, with the static permittivity. Band edges are the perfect crystal's in the same functional, a hybrid's from a coarse mesh plus r²SCAN's change to a fine one, and they aren't shifted to the measured gap. As a check of the size, r²SCAN's lowest structures were relaxed again in the large cell. There is no spin–orbit coupling, dispersion term or vibrational energy. Each run's spin is collinear and fixed. Open shells with no net spin were tried only on dangling bonds in a covalent crystal, or where some moments had turned over by themselves. Holes on separate anions were mostly tried only with parallel spins, so their net spin is undecided.", "known_error": "Against 60 measured levels of pairs, most of them in Si and none a deep one in an oxide, this method's HSE06 missed by 0.09 eV on average and by at most 0.42, so close levels or spins may be in the wrong order, and 14 of the 60 came out metastable or at or beyond a band's edge. Against 18 measured binding energies HSE06 missed by 0.21 eV on average and by at most 0.74, nearly always binding too strongly. Other functionals' values weren't checked against measurements. Levels in wide-gap oxides and nitrides are probably less sure, since they move with the share of exact exchange. The large cell moved about 95% of r²SCAN's levels and bindings by 0.09 eV or less, though it tends to move a layered host's further. Searching 61 defects again, with three times the random moves, found a lower state in HSE06 for 5 of them, by 0.2 to 0.5 eV, and at 7 of 183 stable charges.", "definitions": "The two parts are nearest neighbours of their kinds of site, and an interstitial lies beside its partner or on an atom beside it. A binding energy is the separate parts' energy less the pair's, so it's positive where they attract. At a fixed charge the parts share it in the cheapest way that their counted states allow, which may leave a hole (h⁺) or an electron (e⁻) to the crystal. At a given Fermi level each has its own stable charge, and electrons come and go at that level. A neutral defect is the lowest of its neutral state and its charged ones with their carriers given to the crystal, at the band's edge or self-trapped. Each charge has the lowest sites, shape and spin that were found for it, so a level may join states on unlike sites. Levels are thermodynamic. Stable charges, structures and unlabelled values are HSE06's. A level at or just beyond an edge is of a localised state, and may lie inside the real gap, above all where HSE06's is too narrow. Another functional's values are for the same charges, from its own valence band, and may lie outside its own gap. They're left out where no such state was obtained in it, or its lowest isn't counted. A state isn't counted if a carrier has over 30% of its weight spread on the far half of the atoms, so shallow, hydrogen-like levels are missing, and such a donor or acceptor shows as charged across the gap. Nor is one in which the host breaks down at an extreme charge, by joining its anions with more holes than the parts bring or by further atoms leaving their sites, though most that have a milder charge's shape do count, as do most pairs with v_O at +2. Such states weren't searched in full. A state's energy is its cell's less the perfect cell's, with its electrons exchanged at the valence band's top and no reservoir for its atoms. Its nearest atoms are in Å from its middle. An atom's moment is the spin in its share of the cell, which can be a neighbour's dangling bond's. A small v is a vacancy.", "notes_with_values_in_HSE06_unless_they_name_another_method": ["Some of these results are doubtful; see the notes after them."], "band_gap_eV": {"HSE06": 1.51, "r2SCAN": 1.17}, "binding_energies": {"at_fixed_charge": [{"reaction": "I_Te(+1) + v_Cd(0) → I_Te–v_Cd(+1)", "binding_eV": {"HSE06": 0.49}}, {"reaction": "I_Te(+1) + v_Cd(-2) → I_Te–v_Cd(-1)", "binding_eV": {"HSE06": 0.95, "r2SCAN": 0.92, "r2SCAN_in_the_large_cell": 0.91}}], "by_fermi_level_in_HSE06": [{"fermi_level": "the valence band's top", "reaction": "I_Te(+1) + v_Cd(0) → I_Te–v_Cd(+1)", "doubt": "Undecided, since in HSE06 it would move by -0.4 eV with the rearranged states that aren't counted.", "binding_eV": {"HSE06": 0.49}}, {"fermi_level": "mid-gap", "reaction": "I_Te(+1) + v_Cd(-2) → I_Te–v_Cd(-1)", "binding_eV": {"HSE06": 0.95}}, {"fermi_level": "the conduction band's bottom", "reaction": "I_Te(+1) + v_Cd(-2) → I_Te–v_Cd(-1)", "binding_eV": {"HSE06": 0.95}}], "between_neutral_defects_in_HSE06": {"binding_eV": {"HSE06": 1.57}, "with_their_carriers_in_the_crystal": ["I_Te(+1)"]}, "further_apart_in_r2SCAN": {"charge": -1, "about": "Some pairings beyond nearest neighbours, on the nearest pair's kinds of site, each relaxed once at its spin, with no search. A negative energy means that it's bound more strongly.", "pairings": [{"sites_apart_Å": 5.44, "energy_above_the_nearest_pair_eV": {"r2SCAN": 0.37}}]}}, "stable_charges_in_HSE06": [1, -1], "charge_transition_levels": [{"transition": "(+1/-1)", "above_valence_band_eV": {"HSE06": 0.31}, "below_conduction_band_in_HSE06_eV": 1.2}], "levels_of_metastable_charges_between": [{"transition": "(+1/0)", "above_valence_band_eV": {"HSE06": 0.43}, "below_conduction_band_in_HSE06_eV": 1.08}, {"transition": "(0/-1)", "above_valence_band_eV": {"HSE06": 0.19}, "below_conduction_band_in_HSE06_eV": 1.32}], "parts_alone": {"I_Te": {"stable_charges_in_HSE06": [1], "charge_transition_levels": []}, "v_Cd": {"stable_charges_in_HSE06": [0, -2], "charge_transition_levels": [{"transition": "(0/-2)", "above_valence_band_eV": {"HSE06": 0.54, "r2SCAN": 0.23, "r2SCAN_in_the_large_cell": 0.22}, "below_conduction_band_in_HSE06_eV": 0.97}], "levels_of_metastable_charges_between": [{"transition": "(0/-1)", "above_valence_band_eV": {"HSE06": 0.65, "r2SCAN": 0.14, "r2SCAN_in_the_large_cell": 0.12}, "below_conduction_band_in_HSE06_eV": 0.87}, {"transition": "(-1/-2)", "above_valence_band_eV": {"HSE06": 0.44, "r2SCAN": 0.32, "r2SCAN_in_the_large_cell": 0.32}, "below_conduction_band_in_HSE06_eV": 1.07}]}}, "states": [{"method": "HSE06", "charge": 1, "stable_for_fermi_levels_eV": [0.0, 0.31], "net_spin_μB": 0, "structure": "One I lies on a 4-fold site of Te, with 3 Cd at 2.97 to 2.99 Å. A 4-fold site of Cd is empty, 2.91 Å from the I. Of the host's other atoms, these have drawn together: Te–Te from 4.64 to 2.78 Å. Of the host's other atoms, these have drawn apart: Cd–Te from 2.84 to 4.27 Å and Cd–Te from 2.84 to 4.27 Å.", "energy_eV": {"HSE06": 7726.636}, "of_which_Kumagai_Oba_correction_eV": 0.033, "nearest_atoms": ["I -0.84 0.85 -0.84", "Te -0.15 -2.56 1.82", "Te 1.82 -2.56 -0.15", "Te 2.33 0.66 2.33", "Cd -2.49 2.60 0.90", "Cd 0.90 2.60 -2.49", "Cd -2.55 -0.92 -2.55", "Cd 4.47 -0.44 -2.74", "Cd -2.74 -0.44 4.47"], "next_state_found": {"method": "HSE06", "higher_by_eV": {"HSE06": 0.46}, "net_spin_μB": 2, "structure": "One I lies on a 4-fold site of Te, with 3 Cd at 2.98 to 2.99 Å. A 4-fold site of Cd is empty, 2.88 Å from the I. Its largest moments, in μB, are 0.39 on Te, 0.34 on Te and 0.33 on Te."}}, {"method": "HSE06", "charge": 0, "stable_for_fermi_levels_eV": null, "net_spin_μB": 1, "structure": "One I lies on a 4-fold site of Te, with 3 Cd at 2.98 to 3.00 Å. A 4-fold site of Cd is empty, 2.88 Å from the I. Its largest moments, in μB, are 0.55 on Te.", "energy_eV": {"HSE06": 7727.066}, "of_which_Kumagai_Oba_correction_eV": 0}, {"method": "HSE06", "charge": -1, "stable_for_fermi_levels_eV": [0.31, 1.51], "net_spin_μB": 0, "structure": "One I lies on a 4-fold site of Te, with 3 Cd at 2.97 to 2.98 Å. A 4-fold site of Cd is empty, 2.89 Å from the I.", "energy_eV": {"HSE06": 7727.261}, "of_which_Kumagai_Oba_correction_eV": 0.147, "nearest_atoms": ["I -0.84 -0.84 0.84", "Te 2.30 2.31 0.63", "Te 2.30 -0.63 -2.31", "Te -0.63 2.31 -2.31", "Cd 0.93 -2.53 2.53", "Cd -2.53 0.94 2.53", "Cd -2.53 -2.53 -0.94"]}], "search": {"charges_tried": [-3, -2, -1, 0, 1, 2, 3], "r2SCAN_relaxations_in_the_small_cell": 352, "r2SCAN_relaxations_in_the_main_cell": 33, "HSE06_relaxations": 9}, "host_crystal": {"lattice": "relaxed in r²SCAN", "primitive_cell_Å": ["3.2787 -3.2787 0.0000", "-3.2787 0.0000 -3.2787", "3.2787 3.2787 0.0000"], "atoms_Å": ["Cd 0.0000 0.0000 0.0000", "Te 1.6394 -1.6394 -1.6393"], "static_permittivity_in_r2SCAN_xx_yy_zz": [10.7, 10.7, 10.7], "supercells": {"small": {"atoms": 64, "nearest_image_Å": 13.1}, "main": {"atoms": 216, "nearest_image_Å": 19.7, "matrix": [[-3, -6, -3], [-3, 0, 3], [-3, 0, -3]], "k_point": [0.23, -0.23, -0.25]}, "large": {"atoms": 304, "nearest_image_Å": 24.1}}}, "notes_on_the_results": {"notes_with_values_in_HSE06_unless_they_name_another_method": ["v_Cd(+2) has a state in which atoms of the host have joined or left their sites to take the further holes, which isn't counted. It would lie under the less positive charges for a Fermi level below 0.26 eV."]}, "run_times": ["search of many r²SCAN relaxations, four at a time, in the small cell, 12 runs (63 to 64 atoms): 2,834 to 5,426 s each on 16 vCPUs (AMD EPYC).", "r²SCAN relaxation, in the main cell, 35 runs: 7 to 46 s each on one H100.", "HSE06 band edges, in the primitive cell (2 atoms): 16 s on 32 vCPUs (AMD EPYC).", "r²SCAN band edges, in the primitive cell, 2 runs (2 atoms): 8 to 29 s each on 32 vCPUs (AMD EPYC).", "HSE06 relaxation, in the main cell, 10 runs: 29 to 134 s each on one H100.", "r²SCAN relaxation, in the large cell, 3 runs: 12 to 33 s each on one H100."]}